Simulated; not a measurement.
{"formula": "PdPt7Cu4", "space_group": "P-3m1", "property": "orbital make-up of the electronic states", "method": {"name": "r²SCAN, with Löwdin's projections of the states", "program": "our DFT code", "known_error": "In our tests on 61 crystals, our DFT code and VASP agreed within 0.05 eV on a centre and 1 point on a share nine times in ten, but another choice of orbitals often changes a share by 10 to 60% of itself, and typically moves a centre by 0.1 eV, or by 0.3 for an early metal's d and 0.7 for a metal's p."}, "notes": ["Our DFT code projects the states on free atoms' orbitals, made orthogonal by Löwdin's method, and our own script averages over energy, so counts and shares are approximate.", "A shell's centre is the mean energy of the middle 80% of its filled states, over all its element's atoms, and its marks are the means around their 10% and 90% points. Its count includes its share of the bonds, so a formally empty shell has one too.", "Energies are from the Fermi level, and states are counted down to −12 eV. A shell may have gaps between its marks, so its centre is a mean and needn't be a level. Weight in a distant band can pull a mark far out, and the centre too.", "Densities of states are of both spins, and are converged to about 5%, except beside narrow peaks and in dips. Those at the Fermi level are averaged over about 0.1 eV, so beside a steep edge they take in its tail.", "The rest of the states lies in shells that aren't named, such as most elements' outer s, or in no orbital, as between the atoms. Most metals' empty p shells aren't projected on, so their neighbours' counts and shares take in part of that weight.", "These states are calculated without spin–orbit coupling, which would split Pt 5d."], "caution": "The crystal's structure or ground state is in some doubt; see the notes after the results.", "structure": {"cell": {"a": 2.725, "c": 26.423}, "sites": [["Pd", "1a", 0, 0, 0], ["Pt", "1b", 0, 0, 0.5], ["Pt", "2c", 0, 0, 0.2482], ["Pt", "2d", "1/3", "2/3", 0.0888], ["Pt", "2d", "1/3", "2/3", 0.34], ["Cu", "2d", "1/3", "2/3", 0.5804], ["Cu", "2d", "1/3", "2/3", 0.8315]], "relaxed_in": "r²SCAN", "starting_structure": "a calculated one from the Alexandria database"}, "values": {"filled_shells": {"Pd 4d": {"electrons_per_atom": 9.2, "centre_eV": -2.6, "lower_mark_eV": -5.0, "upper_mark_eV": -0.5}, "Pt 5d": {"electrons_per_atom": 9.0, "centre_eV": -3.32, "lower_mark_eV": -5.9, "upper_mark_eV": -0.7}, "Cu 3d": {"electrons_per_atom": 9.8, "centre_eV": -2.29, "lower_mark_eV": -4.1, "upper_mark_eV": -1.0}}, "states_at_the_fermi_level_per_eV_per_atom": 0.92, "mean_states_per_eV_per_atom_in_ranges_from_the_fermi_level": {"−1.5 to 0 eV": 1.53, "−0.3 to 0 eV": 1.21, "0 to 0.3 eV": 0.66, "0 to 1.5 eV": 0.38}, "shares_at_the_fermi_level_percent": {"Pt 5d": 64, "Cu 3d": 14, "Pd 4d": 13, "the rest": 9}, "states_at_the_fermi_level_per_eV_per_atom_of_its_element": {"Pd 4d": 1.45, "Pt 5d": 1.02, "Cu 3d": 0.38}}, "ground_state": {"method": "r²SCAN", "program": "our DFT code", "energy_above_hull_meV_per_atom": 19, "magnetic_order": "ferromagnetic", "kind_of_order_is_decided_in_this_method": false}, "notes_on_the_results": {"notes": ["Within 1.5 eV of the Fermi level the density of states, per eV and atom and averaged over about 0.1 eV, is highest (1.92) at −1.15 eV. Within 1.5 eV of the Fermi level it is lowest (0.28) at the upper end of that range.", "The remaining notes are on the crystal's structure and ground state.", "The magnetic order is undecided, since the lowest states are too close to rank with confidence. DFT often gives a metal weak moments that the real one lacks, so this one's may not be real."]}, "run_times": {"this_property": ["Our DFT code, r²SCAN single point with density of states, 2 runs (12 atoms, 2,352-point k-mesh for the density of states, spin-polarised): 76 s (675 k-points) and 1.9 min (1,587 k-points) on 16 vCPUs (AMD EPYC)."]}}